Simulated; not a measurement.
{"formula": "CuTa2F12", "space_group": "P-1", "property": "orbital make-up of the electronic states", "method": {"name": "r²SCAN+U+rVV10 (U = 3 eV on Cu), with Löwdin's projections of the states", "program": "our DFT code", "known_error": "In our tests on eleven compounds of Cr to Ni, VASP's U, which acts on other orbitals than our DFT code's, gave the d states 1 to 9 points more of the valence edge, in one made the lowest empty state another band's, and moved the d states' centre up by up to 0.4 eV and the anion's p down by up to 0.6 in the five where those were compared, while another choice of orbitals often changes a share by 10 to 60% of itself."}, "notes": ["Our DFT code projects the states on free atoms' orbitals, made orthogonal by Löwdin's method, and our own script averages over energy, so counts and shares are approximate.", "A shell's centre is the mean energy of the middle 80% of its filled states, over all its element's atoms, and its marks are the means around their 10% and 90% points. Its count includes its share of the bonds, so a formally empty shell has one too.", "What a shell has below the lowest energy that is counted, as in the 2s bands of N, O and F, is left out, so its count can be short.", "Energies are from the valence-band top, and states are counted down to −12 eV. A shell may have gaps between its marks, so its centre is a mean and needn't be a level. Weight in a distant band can pull a mark far out, and the centre too.", "The U lowers the filled states of the shell that it acts on and raises the empty ones, so these figures depend on its size.", "The shares of the highest filled and the lowest empty state are means over any states that are degenerate with them. Those within 0.3 eV can differ, since a flatter band nearby can outweigh that state.", "The rest of the states lies in shells that aren't named, such as most elements' outer s, or in no orbital, as between the atoms. Most metals' empty p shells aren't projected on, so their neighbours' counts and shares take in part of that weight.", "These states are calculated without spin–orbit coupling, which would split Ta 5d.", "The remaining notes are on the crystal's structure and ground state.", "In our tests on five chlorides and bromides, the gap in r²SCAN with a U was up to 1.5 eV too narrow. We have tested no fluoride, whose gap may be several eV too narrow.", "r²SCAN+U+rVV10 can choose the wrong magnetic order, or give one to a crystal that really has none."], "caution": "The crystal's structure or ground state is in some doubt; see the notes after the results.", "structure": {"cell": {"a": 4.931, "b": 5.32, "c": 8.69, "alpha": 74.84, "beta": 88.76, "gamma": 63.41}, "sites": [["Cu", "1a", 0, 0, 0], ["Ta", "2i", 0.2251, 0.5144, 0.7284], ["F", "2i", 0.1937, 0.2582, 0.2823], ["F", "2i", 0.1877, 0.247, 0.9333], ["F", "2i", 0.1935, 0.2604, 0.6278], ["F", "2i", 0.2564, 0.737, 0.8715], ["F", "2i", 0.2928, 0.7434, 0.5485], ["F", "2i", 0.3449, 0.73, 0.2019]], "relaxed_in": "r²SCAN+U+rVV10 (U = 3 eV on Cu)", "starting_structure": "a guess, made by putting other elements into another crystal's structure, and relaxing or resizing it with learned potentials"}, "values": {"filled_shells": {"Cu 3d": {"electrons_per_atom": 9.1, "centre_eV": -2.58, "lower_mark_eV": -5.1, "upper_mark_eV": -0.6}, "Ta 5d": {"electrons_per_atom": 2.0, "centre_eV": -4.09, "lower_mark_eV": -5.1, "upper_mark_eV": -2.8}, "F 2p": {"electrons_per_atom": 5.5, "centre_eV": -2.73, "lower_mark_eV": -4.8, "upper_mark_eV": -1.5}}, "shares_within_0.3_eV_of_the_valence_band_top_percent": {"Cu 3d": 64, "F 2p": 33, "Ta 5d": 1, "the rest": 3}, "shares_within_0.3_eV_of_the_conduction_band_bottom_percent": {"Cu 3d": 81, "F 2p": 14, "Ta 5d": 2, "the rest": 4}, "shares_of_the_highest_filled_state_percent": {"Cu 3d": 63, "F 2p": 34, "the rest": 3}, "shares_of_the_lowest_empty_state_percent": {"Cu 3d": 81, "F 2p": 13, "Ta 5d": 2, "the rest": 4}, "other_spins_edge_below_the_valence_band_top_eV": 0.63, "other_spins_edge_above_the_conduction_band_bottom_eV": 2.5, "top_and_bottom_have_opposite_spins": false}, "ground_state": {"method": "r²SCAN+U+rVV10", "program": "our DFT code", "energy_above_hull_meV_per_atom": 0, "magnetic_order": "ferromagnetic", "kind_of_order_is_decided_in_this_method": false}, "notes_on_the_results": {"notes": ["The remaining notes are on the crystal's structure and ground state.", "The magnetic order is undecided, since the lowest states are too close to rank with confidence.", "The electrons with a U may settle in several states, and this is the lowest that a search found in this cell."]}, "run_times": {"this_property": ["Our DFT code, r²SCAN+U+rVV10 single point with density of states (15 atoms, 108 k-points, 1,092-point k-mesh for the density of states, spin-polarised): 1.9 min on 16 vCPUs (AMD EPYC)."]}}